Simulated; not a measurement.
{"formula": "Mg30NiAlO32", "space_group": "P4/mmm", "property": "electric field gradients and quadrupole couplings", "method": {"name": "r²SCAN+U (U = 2.4 eV on Ni)", "program": "our DFT code", "known_error": "In our tests on 74 crystals, none a known magnet or with a U, 83 quadrupole couplings lay typically 10% from the measured ones, but small ones can be far off, and in four salts with nearly degenerate d orbitals Fe's Mössbauer splittings were mostly 1.6 to 3 times too large."}, "notes": ["The gradients are for atoms at rest. Vzz is the tensor's principal value of largest size. A coupling is the size of eQVzz/h, for the isotope's tabulated quadrupole moment Q (Stone, IAEA, INDC(NDS)-0833, 2021). A site's number counts its element's sites in the structure's order.", "The gradient at Ni is less sure than the known error says. In our repeats of gradients over 0.3 × 10²¹ V/m² that passed our other checks, our DFT code's and VASP's sizes differed by over a quarter at 17 of 48 sites of Ni and 12 of 44 of Ir, against 4% of all others.", "The gradients are those of the magnetic state, whose order, uneven filling of the orbitals or slight distortion can give a site a gradient or an asymmetry that the structure's symmetry forbids. Where it makes a site's atoms differ, the largest is given. An NQR line leaves out the hyperfine field of that order, which would split it.", "The remaining notes are on the crystal's structure and ground state.", "In our tests on oxides, the gap in r²SCAN with a U missed measured ones by 0.5 eV on average, and was about as often too wide as too narrow.", "r²SCAN+U can choose the wrong magnetic order, or give one to a crystal that really has none."], "caution": "Some of these results are doubtful; see the notes after them.", "structure": {"cell": {"a": 8.374, "c": 8.466}, "sites": [["Mg", "1a", 0, 0, 0], ["Mg", "1b", 0, 0, 0.5], ["Mg", "2e", 0, 0.5, 0.5], ["Mg", "2f", 0, 0.5, 0], ["Mg", "4j", 0.252, 0.252, 0], ["Mg", "4k", 0.2499, 0.2499, 0.5], ["Mg", "8s", 0.2505, 0, 0.249], ["Mg", "8t", 0.2528, 0.5, 0.2472], ["Ni", "1c", 0.5, 0.5, 0], ["Al", "1d", 0.5, 0.5, 0.5], ["O", "2g", 0, 0, 0.251], ["O", "2h", 0.5, 0.5, 0.2852], ["O", "4i", 0, 0.5, 0.2528], ["O", "4l", 0.2496, 0, 0], ["O", "4m", 0.2513, 0, 0.5], ["O", "4n", 0.2443, 0.5, 0], ["O", "4o", 0.2591, 0.5, 0.5], ["O", "8r", 0.2506, 0.2506, 0.2503]], "relaxed_in": "r²SCAN+U (U = 2.4 eV on Ni)", "starting_structure": "a calculated one from the Materials Project"}, "values": {"sites": {"Mg1": {"Vzz_1e21_V_per_m2": 0.49, "asymmetry": 0.0, "isotope": "25Mg", "quadrupole_coupling_size_MHz": 2.36, "highest_NQR_line_MHz": 0.707}, "Mg2": {"Vzz_1e21_V_per_m2": -0.028, "asymmetry": 0.0, "isotope": "25Mg", "quadrupole_coupling_size_MHz": 0.137, "highest_NQR_line_MHz": 0.041}, "Mg3": {"Vzz_1e21_V_per_m2": 1.27, "asymmetry": 0.05, "isotope": "25Mg", "quadrupole_coupling_size_MHz": 6.1, "highest_NQR_line_MHz": 1.83}, "Mg4": {"Vzz_1e21_V_per_m2": -0.87, "asymmetry": 0.96, "isotope": "25Mg", "quadrupole_coupling_size_MHz": 4.18, "highest_NQR_line_MHz": 1.11}, "Mg5": {"Vzz_1e21_V_per_m2": 0.37, "asymmetry": 0.44, "isotope": "25Mg", "quadrupole_coupling_size_MHz": 1.79, "highest_NQR_line_MHz": 0.52}, "Mg6": {"Vzz_1e21_V_per_m2": -0.174, "asymmetry": 0.64, "isotope": "25Mg", "quadrupole_coupling_size_MHz": 0.835, "highest_NQR_line_MHz": 0.235}, "Mg7": {"Vzz_1e21_V_per_m2": 0.25, "asymmetry": 0.48, "isotope": "25Mg", "quadrupole_coupling_size_MHz": 1.22, "highest_NQR_line_MHz": 0.352}, "Mg8": {"Vzz_1e21_V_per_m2": 0.48, "asymmetry": 0.27, "isotope": "25Mg", "quadrupole_coupling_size_MHz": 2.32, "highest_NQR_line_MHz": 0.685}, "Ni": {"Vzz_1e21_V_per_m2": -20.1, "asymmetry": 0.0, "isotope": "61Ni", "quadrupole_coupling_size_MHz": 78.8, "highest_NQR_line_MHz": 39.4}, "Al": {"Vzz_1e21_V_per_m2": -4.12, "asymmetry": 0.0, "Vzz_axis": "along c (towards a neighbouring O)", "isotope": "27Al", "quadrupole_coupling_size_MHz": 14.6, "highest_NQR_line_MHz": 4.39}, "O1": {"Vzz_1e21_V_per_m2": 0.104, "asymmetry": 0.0, "isotope": "17O", "quadrupole_coupling_size_MHz": 0.064, "highest_NQR_line_MHz": 0.019}, "O2": {"Vzz_1e21_V_per_m2": 1.56, "asymmetry": 0.0, "isotope": "17O", "quadrupole_coupling_size_MHz": 0.963, "highest_NQR_line_MHz": 0.289}, "O3": {"Vzz_1e21_V_per_m2": -0.26, "asymmetry": 0.48, "isotope": "17O", "quadrupole_coupling_size_MHz": 0.161, "highest_NQR_line_MHz": 0.046}, "O4": {"Vzz_1e21_V_per_m2": 0.29, "asymmetry": 0.21, "isotope": "17O", "quadrupole_coupling_size_MHz": 0.178, "highest_NQR_line_MHz": 0.053}, "O5": {"Vzz_1e21_V_per_m2": -0.138, "asymmetry": 0.28, "isotope": "17O", "quadrupole_coupling_size_MHz": 0.086, "highest_NQR_line_MHz": 0.025}, "O6": {"Vzz_1e21_V_per_m2": 1.62, "asymmetry": 0.41, "isotope": "17O", "quadrupole_coupling_size_MHz": 1.0, "highest_NQR_line_MHz": 0.291}, "O7": {"Vzz_1e21_V_per_m2": 2.11, "asymmetry": 0.32, "isotope": "17O", "quadrupole_coupling_size_MHz": 1.31, "highest_NQR_line_MHz": 0.385}, "O8": {"Vzz_1e21_V_per_m2": 0.28, "asymmetry": 0.18, "isotope": "17O", "quadrupole_coupling_size_MHz": 0.172, "highest_NQR_line_MHz": 0.051}}}, "ground_state": {"method": "r²SCAN+U", "program": "our DFT code", "energy_above_hull_meV_per_atom": 33, "magnetic_order": "ferromagnetic", "kind_of_order_is_decided_in_this_method": false}, "notes_on_the_results": {"notes": ["By Löwdin's projections, Al's p orbital along the axis of Vzz holds 0.50 electrons, and the two across it 0.49 each on average. These counts move charge from anions to cations, so they compare only between sites with like neighbours, and to about 0.03 electron. In our tests an imbalance of under 0.2 electron followed the gradient poorly.", "Where the asymmetry is near 1, Vzz's sign and axis say little.", "The remaining notes are on the crystal's structure and ground state.", "The lowest calculated mixture of competing phases rests on the fitted energy of Ni, with which that metal's compounds are usually off by 0.1 eV for each of its atoms, and seldom by over 0.3. Alloys and other metal-rich compounds of Ni are left out in r²SCAN+U, and one of them might lower the mixture.", "The magnetic order is undecided, since the lowest states are too close to rank with confidence. The spins lie 8.4 Å or more apart and hardly couple, so they would be paramagnetic at all but the lowest temperatures.", "The electrons with a U may settle in several states, and this is the lowest that a search found in this cell."]}, "run_times": {"this_property": ["Our DFT code, r²SCAN+U single point with electric field gradients (64 atoms, 128 k-points, spin-polarised): 56 s on 16 vCPUs (AMD EPYC).", "Our DFT code, r²SCAN+U single point (64 atoms, 128 k-points, spin-polarised): 2.7 min on 16 vCPUs (Intel Xeon).", "Together these used 58 vCPU-minutes."]}}